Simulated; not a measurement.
{"formula": "BiCoO(AsO4)", "space_group": "P-1", "property": "electronic permittivity and Born charges", "method": {"name": "HSE06 perturbation theory, with the ions held, on the structure from r²SCAN+U (U = 2.3 eV on Co), in its magnetic order", "program": "dft", "known_error": "In our tests of HSE06 on 15 magnetic insulators, beside four in which it gave no value or didn't finish, the electronic permittivity was typically 6% from the measured one, and no crystal's mean error was much over 10%, except in two compounds of Eu, whose values were 20 and 51% too high."}, "notes": ["The indices and the reflectance, at normal incidence, hold well below the gap and above the vibrations, and the polarisability is by Clausius and Mossotti's relation. A single permittivity is a mean over directions, and the single index and the reflectance follow from the mean electronic permittivity. The principal indices are listed lowest first, and the birefringence is their spread.", "Tensors have x along a and y in the plane of a and b, and a Born tensor is that of the atom at its site's listed position, with a row for each direction of the field. An element's sites are numbered in the structure's order.", "The structure's stability wasn't tested in HSE06.", "The values leave out spin–orbit coupling.", "The remaining notes are on the crystal's structure and ground state.", "In our tests on oxides, the gap in r²SCAN with a U missed measured ones by 0.5 eV on average, and was about as often too wide as too narrow.", "With spin–orbit coupling a gap in r²SCAN+U is usually too narrow, so it needn't be nearer the real one than the gap without.", "r²SCAN+U can choose the wrong magnetic order, or give one to a crystal that really has none."], "caution": "Some of these results are doubtful; see the notes after them.", "values": {"electronic_permittivity": 4.06, "refractive_index": 2.01, "principal_refractive_indices": [1.972, 2.008, 2.063], "birefringence": 0.091, "reflectance_below_the_gap": 0.113, "electronic_polarisability_Å3_per_formula_unit": 12.9, "electronic_permittivity_tensor": [[3.99, 0.16, -0.03], [0.16, 4.15, -0.01], [-0.03, -0.01, 4.03]], "born_charges_e": [{"site": "Bi", "mean": 4.15, "tensor": [[4.09, 0.75, -0.27], [1.1, 4.03, -0.21], [-0.34, 0.07, 4.33]]}, {"site": "Co", "mean": 2.37, "tensor": [[2.66, -0.04, -0.13], [-0.32, 2.14, 0.13], [0.02, 0.2, 2.3]]}, {"site": "As", "mean": 3.8, "tensor": [[3.23, 0.65, 0.23], [0.17, 4.01, 0.17], [0.14, -0.41, 4.15]]}, {"site": "O1", "mean": -2.1, "tensor": [[-1.77, -0.32, -0.25], [-0.14, -1.31, 0.4], [-0.44, 0.62, -3.24]]}, {"site": "O2", "mean": -2.09, "tensor": [[-1.81, -0.52, 0.84], [-0.41, -2.3, 0.68], [1.02, 0.68, -2.18]]}, {"site": "O3", "mean": -2.28, "tensor": [[-2.41, -0.38, -0.21], [-0.22, -2.87, -0.18], [-0.31, -0.47, -1.56]]}, {"site": "O4", "mean": -1.78, "tensor": [[-2.02, 0.18, 0.22], [0.21, -1.37, -0.16], [0.36, -0.04, -1.95]]}, {"site": "O5", "mean": -2.05, "tensor": [[-1.97, -0.32, -0.42], [-0.38, -2.34, -0.83], [-0.45, -0.64, -1.85]]}]}, "structure": {"cell": {"a": 5.266, "b": 6.844, "c": 6.865, "alpha": 110.08, "beta": 108.23, "gamma": 96.34}, "sites": [["Bi", "2i", 0.0892, 0.2609, 0.0271], ["Co", "2i", 0.3343, 0.8721, 0.7292], ["As", "2i", 0.3456, 0.3164, 0.6113], ["O", "2i", 0.0855, 0.2782, 0.3713], ["O", "2i", 0.2282, 0.1579, 0.7243], ["O", "2i", 0.2689, 1.0047, 0.0455], ["O", "2i", 0.3673, 0.7445, 0.4237], ["O", "2i", 0.4271, 0.5794, 0.7903]], "relaxed_in": "r²SCAN+U (U = 2.3 eV on Co)", "starting_structure": "a calculated one from the Materials Project"}, "ground_state": {"method": "r²SCAN+U", "program": "dft", "energy_above_hull_meV_per_atom": 0, "magnetic_order": "antiferromagnetic"}, "notes_on_the_results": {"notes": ["The field's k-mesh was a little too coarse. So HSE06's response is corrected by half of the change that PBEsol+U shows from that mesh to a converged one, since HSE06's electronic permittivity changed by about that share in our tests. Uncorrected, the mean electronic permittivity is 3.98.", "The remaining notes are on the crystal's structure and ground state.", "The ground state's band edges weren't searched for again with spin–orbit coupling, so its gap with that may be too wide."]}, "run_times": {"this_property": ["HSE06 single point (32 atoms, 6 k-points, spin-polarised): 6.7 min on 16 vCPUs (AMD EPYC).", "HSE06 DFPT permittivity and Born charges with their ground state (32 atoms, 6 k-points, spin-polarised): 46 min on 32 vCPUs (AMD EPYC).", "PBEsol+U single point, 3 runs (32 atoms, spin-polarised): from 10 s (24 k-points) to 25 s (96 k-points) on 16 vCPUs (AMD EPYC), summing to 48 s.", "PBEsol+U search for the lowest filling of the orbitals (32 atoms, 6 k-points, spin-polarised, light settings): 1.8 min on 4 vCPUs (AMD EPYC).", "PBEsol+U single point with band energies, 2 runs (32 atoms, 96 k-points, spin-polarised): 43 s (bands at 30 k-points) and 62 s (bands at 108 k-points) on 16 vCPUs (AMD EPYC).", "PBEsol+U DFPT permittivity and Born charges with their ground state (32 atoms, 6 k-points, spin-polarised): 3.5 min on 16 vCPUs (AMD EPYC).", "PBEsol+U DFPT permittivity and Born charges with their ground state (32 atoms, 40 k-points, 256-point k-mesh for the field's response in a reduced basis, spin-polarised): 30 min on 32 vCPUs (Intel Xeon).", "Together these used 44 vCPU-hours."]}}